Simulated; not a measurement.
{"formula": "GdPt2Sn", "space_group": "P6_3/mmc", "property": "optical response and colour of a metal", "method": {"name": "r²SCAN", "program": "dft", "known_error": "In our tests on 21 metals, its reflectance near 633 nm missed the measured one by 4 percentage points in the median, but by 19 to 28 in copper, TiN and AuAl₂, and in an earlier test by 38 in VN."}, "notes": ["The spectrum is that of independent particles, without local fields or spin–orbit coupling. The free electrons' damping isn't calculated, but taken as 0.1 eV. The transitions between bands are smeared by 0.1 eV, and their lifetimes, which would smooth peaks and dips, are left out.", "A reflectance is a flat surface's at normal incidence, and the colour is that of its mirror reflection in daylight. They and ε are means over polarisations. The film is free-standing and has that mean ε, and the sunlight is AM1.5G. The sphere is far smaller than the wavelength, and a value for a range is a mean over photon energy. The dip is the lowest clear local minimum from 390 to 750 nm, and its place is only rough.", "These are the figures of the magnetic order that is given, and can change much with that order. The plasma energy and colour can be far off if the moments are false. r²SCAN misplaces the f levels of Gd, so the transitions from or to them are unreliable.", "The lowest plasmon is taken as the first energy at which ε₁ rises through zero with an ε₂ under 2, or under 5 if that zero is sharp. The strongest peak of energy loss can lie far higher. Over 8 eV ε₁ often grazes zero, so the plasmon can be many eV wide, and another zero could have counted. Its energy hasn't been tested against measurement.", "The remaining notes are on the crystal's structure and ground state.", "r²SCAN can choose the wrong magnetic order in a metal."], "caution": "The crystal's structure or ground state is in some doubt; see the notes after the results.", "values": {"unscreened_plasma_energy_of_free_electrons_eV": 4.87, "least_unscreened_plasma_energy_over_polarisations_eV": 3.38, "polarisation_of_plasmon_and_onset": "across c", "lowest_plasmon_eV": 13.35, "interband_onset_eV": null, "reflectance_percent": {"450 nm": 37, "550 nm": 39, "633 nm": 48, "650 nm": 51}, "permittivity_at_633_nm": {"ε1": -2.0, "ε2": 10}, "dip_in_reflectance": {"wavelength_nm": 500, "reflectance_percent": 35}, "interband_ε2": {"0.5 eV": 37, "0.75 eV": 27, "1 eV": 36, "1.25 eV": 21, "1.5 eV": 15, "2 eV": 9.5, "3 eV": 10, "5 eV": 9.5}, "plasmonic_quality_−ε1/ε2_at_633_nm": 0.2, "colour_CIELAB": {"L*": 69, "a*": 7, "b*": 4, "C*": 8}, "sunlight_absorbed_by_an_opaque_piece_percent": 44, "daylight_through_a_10_nm_film_percent": 43, "width_of_hyperbolic_range_eV": 0.0, "absorption_of_a_small_sphere_in_water_um2_per_um3": {"400 to 700 nm": 20, "700 to 1350 nm": 6.7}, "mean_interband_ε2_from_800_to_2500_nm": 26}, "structure": {"cell": {"a": 4.545, "c": 9.158}, "sites": [["Gd", "2c", "1/3", "2/3", 0.25], ["Pt", "4f", "1/3", "2/3", 0.5878], ["Sn", "2a", 0, 0, 0]], "relaxed_in": "r²SCAN", "starting_structure": "a measured one from the Crystallography Open Database"}, "ground_state": {"method": "r²SCAN", "program": "dft", "energy_above_hull_meV_per_atom": 0, "magnetic_order": "ferromagnetic", "kind_of_order_is_decided_in_this_method": false}, "notes_on_the_results": {"notes": ["The free electrons' plasma energy is 4.87 eV (5.5 across c and 3.4 along c). The plasmon is given for light polarised across c, where the crystal conducts best. That polarisation's ε₁ first rises through zero at 2.12 eV, but with an ε₂ of 8.2 that is too damped to count as a plasmon. The lowest zero that is sharp, or has little loss, is the plasmon at 13.35 eV.", "Up to 8 eV, the mean ε₂ of the transitions between bands has local peaks of 37 at 0.9 eV and 11 at 3.3 eV. For light polarised across c, the ε₂ of the transitions between bands is already over 1 at 0.3 eV, the lowest energy that is looked at, so no onset is given. A clear window, in which it stays under 1 just above the plasmon, is looked for only where the plasmon lies under 5 eV.", "At 633 nm, by axis, ε is −3.2 + 8.3i across c and 0.49 + 13i along c. Depending on the polarisation, it reflects 49% across c and 47% along c, a contrast of 3 points by the unrounded values.", "Between 0.5 and 5 eV, a small sphere of it in water absorbs with its most prominent peak at 2.03 eV, where its cross-section for each volume is 22 μm² per μm³ and ε is −1.7 + 8.0i for the polarisation that absorbs most. By 5 eV that cross-section has risen further, to 45. The sphere's plasmon needs ε₁ near −3.5 and a small ε₂.", "From 5.56 eV to 7.21 eV, ε₁ is negative for one polarisation and positive for another, and that is the widest of several such stretches. But to count as hyperbolic it has to be larger in size than ε₂ in both, and no such range is 0.05 eV wide. Within that stretch it comes nearest at 5.85 eV, where ε is −1.5 + 9.4i across c and 1.3 + 7.9i along c.", "The remaining notes are on the crystal's structure and ground state.", "Learned potentials relaxed some other structures of this formula and put them higher, and DFT didn't calculate them, so one may still be lower.", "The magnetic order is undecided, since the lowest states are too close to rank with confidence."]}, "run_times": {"this_property": ["r²SCAN single point with independent-particle optics (8 atoms, 864 k-points, 92 empty bands, spin-polarised): 76 min on 4 vCPUs (AMD EPYC)."]}}